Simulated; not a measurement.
{"formula": "Ca5As3F", "space_group": "I4/mcm", "property": "relaxed structure and formation energy", "method": {"name": "r²SCAN", "program": "dft", "known_error": "On compounds other than oxides and halides in our tests, it missed measured formation enthalpies by 0.06 eV per atom and volumes by 1.6% on average. Its competing phases and elements may have used any of our builds. Put on one zero, their energies agreed within 0.13 meV per atom in nine of ten, but about one magnetic run in fifty ended in another state."}, "notes": ["A learned potential took the relaxation's first steps, and DFT finished it. No distortion of lower symmetry was looked for, except any that an order of spins or orbitals brings, so the crystal may be unstable against one.", "The hull is built from a list of measured and predicted phases of these elements, in the same method. Most of those were relaxed by a learned potential and then loosely by DFT, which in a few left the potential's cell as it was.", "A label such as Ca1 counts that element's sites, in the structure's order.", "The formation energy is relative to fcc Ca, black As (not its usual form) and F₂ molecules.", "Our list of phases has no other structure of this formula, so none was compared.", "The gap in r²SCAN is typically 20 to 30% too narrow, by our tests."], "structure": {"cell": {"a": 8.008, "c": 13.416}, "sites": [["Ca", "4c", 0, 0, 0], ["Ca", "16l", 0.1514, 0.6514, 0.137], ["As", "4a", 0, 0, 0.25], ["As", "8h", 0.3437, 0.8437, 0], ["F", "4b", 0, 0.5, 0.25]], "relaxed_in": "r²SCAN", "before_relaxation": {"source": "a guess, made by putting other elements into another crystal's structure, and relaxing or resizing it with learned potentials", "space_group": "I4/mcm", "cell": {"a": 8.025, "c": 13.395}, "sites": [["Ca", "4c", 0, 0, 0], ["Ca", "16l", 0.1508, 0.6508, 0.1368], ["As", "4a", 0, 0, 0.25], ["As", "8h", 0.3438, 0.8438, 0], ["F", "4b", 0, 0.5, 0.25]]}}, "values": {"formation_energy_eV_per_atom": -1.864, "energy_above_hull_meV_per_atom": 0, "cohesive_energy_eV_per_atom": 4.08, "band_gap_eV": 1.35, "gap_is_direct": false, "least_direct_gap_eV": 1.43, "density_g_per_cm3": 3.43, "volume_Å3_per_atom": 23.9, "magnetic_order": "none", "dimensions_of_bonding": 3, "is_polar": false, "nearest_neighbours_Å": {"Ca–F": 2.29, "Ca–As": 2.85}, "neighbours": {"Ca1": "6 As (4 at 3.02 and 2 at 3.35 Å) [CaAs₆ octahedron, uneven bonds]", "Ca2": "1 F at 2.29 Å and 5 As (1 at 2.85, 2 at 3.07 and 2 at 3.40 Å) [CaFAs₅ octahedron, uneven bonds, angles 70 to 113°]", "As1": "10 Ca (2 at 3.35 and 8 at 3.40 Å)", "As2": "8 Ca (2 at 2.85, 2 at 3.02 and 4 at 3.07 Å)", "F": "4 Ca at 2.29 Å"}, "shortest_distances_of_other_pairs_Å": {"Ca–Ca": 3.43}, "lowest_mixture_of_other_formulas": [{"formula": "Ca3As2", "space_group": "Pnma", "share_of_atoms": 0.833, "formation_energy_eV_per_atom": -1.376, "structure_is_from": "our own calculations"}, {"formula": "CaF2", "space_group": "Fm-3m", "share_of_atoms": 0.167, "formation_energy_eV_per_atom": -4.245, "structure_is_from": "the Materials Project"}], "energy_above_that_mixture_meV_per_atom": -10}, "notes_on_the_results": {"notes": ["Through its 6 As, Ca1 shares faces with 8 Ca, and corners with 22 Ca (Ca–As–Ca 116 to 180°). Through its 5 As and 1 F, Ca2 shares faces with 4 Ca, edges with 8 Ca, and corners with 14 Ca (Ca–As–Ca 116 to 146°).", "The relaxed crystal is itself among the listed phases, one built by analogy with a form of Ca₅Ge₃F.", "No moments survive from a start with parallel spins.", "The band gap is indirect, from Γ to the zone-boundary point k = (0.5, 0.5, 0). The least direct gap lies at Γ. Here k is in the reciprocal axes of the conventional cell."]}, "run_times": {"relaxation_and_ground_state": ["The learned potential PET-MAD, first guess at the structure, which DFT may not use (18 atoms): 12 s on 4 vCPUs (Intel Xeon).", "r²SCAN single point, 2 runs (18 atoms): 20 s (5×5×5 k-mesh) and 26 s (3×3×3 k-mesh, spin-polarised) on 4 vCPUs (AMD EPYC).", "r²SCAN relaxation (18 atoms, 3×3×3 k-mesh, 4 steps): 12 s on 4 vCPUs (AMD EPYC).", "r²SCAN single point with band energies (18 atoms, 3×3×3 k-mesh, bands at 37 k-points): 14 s on 16 vCPUs (AMD EPYC).", "r²SCAN single point with band energies (18 atoms, 3×3×3 k-mesh, bands at 14 k-points): 12 s on 4 vCPUs (AMD EPYC).", "Together these used 9.2 vCPU-minutes."]}}